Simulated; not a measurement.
{"series": "Selective deposition: a molecule's loss from a layer of AcOH [acetic acid] on each surface, by H₂O [water]", "what_changes": "the surface", "about": "These values are gathered from the members' own records, and the series may have further members that aren't given here. A pair of members is compared in the methods that have both. The methods disagree on it if two put it in opposite orders, each by more than any stated margin, and it's otherwise too close to tell if one is within that margin. Signs are counted likewise. A percentage is null where the mean size is within the margin. Agreement between methods doesn't show that they're right.", "quantities": [{"quantity": "the energy of the fastest reaction's top, from the reactants, in eV", "methods_and_checks": ["Each member is the first loss from one small, full layer, of a molecule from its better-held half (or of the nearest pairs, for a disulfide). A molecule's going back as it came is left out of the losses by heat. Which sorts were searched depends on what lies near those molecules, such as a proton of the face's, so a difference between members may be their packings' doing. A lower path, or another reaction altogether, may exist. Plane-wave PAW DFT on slabs in the DFT code. Learned potentials proposed the structures, r²SCAN+rVV10 converged them, and any other method is a single point on those. Energies have no zero-point terms. The fastest of the searched reactions is taken for each member, by transition-state theory at 250 °C and 10 Pa, so its sort can change along the series. No rate can exceed the gas's collisions with a site. A star marks what is bound to the surface, and an amorphous face is one small patch, whose sites may not be typical. A product can fall back until its by-product leaves, or until a further step uses it up, which is assumed to take a second. An H atom that splits off an arriving molecule on a metal is assumed not to return. This method's transition states missed our check against measurements: r²SCAN+rVV10 put 18 of 19, mostly of small molecules on silicon and metals, lower against the gas than experiments do, and was off by 0.38 eV on average (76% of their mean size, or 3.7 decades in a rate at 250 °C), and rev-vdW-DF2 by 0.30 eV (59%). A second check judged r²SCAN+rVV10's mean errors by pass marks that we fixed beforehand. Its measurements are mostly of small molecules, and its desorptions mostly of weakly bound ones, near 200 K. The 55 free-energy barriers to desorption from metals were 22% off, mostly too high, which passes, but is no better than guessing one value for all (rev-vdW-DF2 was 30% off, mostly too low, and misses). Without Au and Ag r²SCAN+rVV10's error is 32%, which would miss. The 31 on bare oxides and graphite were 18% off, which passes (rev-vdW-DF2 was 29% off, and misses). The 20 prefactors of desorption were 1.5 decades off, mostly too high, which only just passes, but is no better than guessing one value for all. The 16 free-energy barriers to a first reaction on metals were 26% off, mostly too low, which misses (rev-vdW-DF2 was 26% off, mostly too low, and misses). The 14 free-energy barriers to a layer's decomposition on metals were 51% off, mostly too high, which misses, and is no better than guessing one value for all (rev-vdW-DF2 was 50% off, and misses). The worst was four times too high, in a perfect layer that left its fragments no free site, and 3 more layers gave no value. The 10 chances that a precursor reacts at a collision were 4.2 decades off, too high in 8, which misses, and is no better than guessing one value for all (rev-vdW-DF2 was 4.0 decades off, too high in 8, and misses). About half of those references are our estimates from the dose that saturates a face, whereas the calculation is for its best site. The 12 chances that H₂ or CH₄ reacts at a collision with a metal were 1.6 decades off, too high in 12, which passes (rev-vdW-DF2 was 1.0 decades off, too high in 10, and passes). The 43 full layers' densities were 27% off, which misses. On metals the outcome was right for 42 of 43 molecules that react on heating, and 18 of 27 that leave whole, which misses. Another 5 of its slowest cases hadn't ended. No rate was checked for a precursor of Mo, Ru or Hf, on a native oxide, or for any precursor on a layer. These are calculated steps on ideal slabs, and no forecast of whether or where a film grows, even where the methods agree. A rule that we built on such steps called 22 of 50 published cases of selective deposition rightly (44%), where always saying “no selectivity” gets 25."], "members": [{"member": "Cu₂O(100) with 5.6 bridging OH per nm² (a model of copper's native oxide)", "note": "C₂H₃O₂* + H₂O → AcOH + OH*. ", "r²SCAN+rVV10": 0.33, "rev-vdW-DF2": 0.5, "optB88-vdW": 0.47, "HSE06-D3(BJ)": 0.44}, {"member": "amorphous HfO₂ with 6.7 OH per nm²", "note": "C₂H₃O₂* + H₂O → AcOH + OH*. Another proposed path, which might be lower, came to nothing in DFT. Its top has no imaginary vibration among the atoms that were moved, so it's very flat, or needs more of the face to move. Where a top has no imaginary vibration, its softest one is taken as the reaction's. In r²SCAN+rVV10 its products lie 0.35 eV above that top, which can matter more to its rate. The layer is crowded, in that its weakest molecule gains 0.8 eV less than a lone one in r²SCAN+rVV10. Any one molecule's loss can relieve that, so a fast loss may only thin the layer. ", "r²SCAN+rVV10": 0.53, "rev-vdW-DF2": 0.6, "optB88-vdW": 0.54, "HSE06-D3(BJ)": 0.61, "ωB97M-V": 0.56}, {"member": "amorphous MoO₃ with 4.1 OH per nm² (a model of molybdenum's native oxide)", "note": "C₂H₃O₂* + H₂O → AcOH + OH*. Its top is no saddle, but a structure on the way that stands in for one, so it's rough. An estimate of a top's vibrations is raised by 0.18 eV at 500 K, which is the median excess of the calculated ones in like losses. D3's coefficients for Mo switch near these structures, by a step of about 0.17 eV for each such atom, so HSE06-D3(BJ)'s values are less sure. The layer is crowded, in that its weakest molecule gains 0.6 eV less than a lone one in r²SCAN+rVV10. Any one molecule's loss can relieve that, so a fast loss may only thin the layer.", "r²SCAN+rVV10": 0.07, "rev-vdW-DF2": 0.08, "optB88-vdW": 0.06, "HSE06-D3(BJ)": 0.13, "ωB97M-V": 0.18}, {"member": "amorphous SiO₂ with 4.1 OH per nm²", "note": "C₂H₃O₂* + H₂O → AcOH + OH*. One of its bonds parts where no saddle was located, so its saddle is that of another stage. The layer is crowded, in that its weakest molecule gains 0.3 eV less than a lone one in r²SCAN+rVV10. Any one molecule's loss can relieve that, so a fast loss may only thin the layer.", "r²SCAN+rVV10": -0.09, "rev-vdW-DF2": -0.03, "optB88-vdW": -0.02, "HSE06-D3(BJ)": 0.04, "ωB97M-V": 0.1}, {"member": "amorphous Si₃N₄ with 4.3 NH₂ and 4.3 NH per nm²", "note": "C₂H₃O₂* + H₂O → AcOH + OH*. One of its bonds parts where no saddle was located, so its saddle is that of another stage. The layer is crowded, in that its weakest molecule gains 0.3 eV less than a lone one in r²SCAN+rVV10. Any one molecule's loss can relieve that, so a fast loss may only thin the layer. ", "r²SCAN+rVV10": 0.27, "rev-vdW-DF2": 0.32, "optB88-vdW": 0.28, "HSE06-D3(BJ)": 0.41, "ωB97M-V": 0.33}, {"member": "amorphous Ta₂O₅ with 4.7 OH per nm²", "note": "C₂H₃O₂* + H₂O → AcOH + OH*. Bonds changed as its surface was relaxed, so that may differ from its description. In r²SCAN+rVV10 its products lie 0.89 eV above that top, which can matter more to its rate. The face has rearranged under the bound molecule, in that 2 of its Ta–O bonds parted. The binding includes that, and no barrier to it was searched for. The layer is crowded, in that its weakest molecule gains up to 0.5 eV less than a lone one in r²SCAN+rVV10. Any one molecule's loss can relieve that, so a fast loss may only thin the layer. ", "r²SCAN+rVV10": -0.67, "rev-vdW-DF2": -0.55, "optB88-vdW": -0.61, "HSE06-D3(BJ)": -0.6, "ωB97M-V": -0.57}, {"member": "amorphous TiO₂ with 4.1 OH per nm²", "note": "C₂H₃O₂* + H₂O → AcOH + OH*. In r²SCAN+rVV10 its products lie 1.29 eV above that top, which can matter more to its rate. The face has rearranged under the bound molecule, in that 2 of its Ti–O bonds parted. The binding includes that, and no barrier to it was searched for. The layer is crowded, in that its weakest molecule gains 0.6 eV less than a lone one in r²SCAN+rVV10. Any one molecule's loss can relieve that, so a fast loss may only thin the layer. ", "r²SCAN+rVV10": -0.72, "rev-vdW-DF2": -0.67, "optB88-vdW": -0.68, "HSE06-D3(BJ)": -0.64, "ωB97M-V": -0.53}, {"member": "amorphous WO₃ with 4.1 OH per nm² (a model of tungsten's native oxide)", "note": "C₂H₃O₂* + H₂O → AcOH + OH*. A stretch of its way has no located saddle, and a higher one may lie there. Bonds other than its own changed too, and the energies include that. D3's coefficients for W switch near these structures, by a step of about 0.13 eV for each such atom, so HSE06-D3(BJ)'s values are less sure. The layer is crowded, in that its weakest molecule gains 0.4 eV less than a lone one in r²SCAN+rVV10. Any one molecule's loss can relieve that, so a fast loss may only thin the layer. ", "r²SCAN+rVV10": 0.86, "rev-vdW-DF2": 0.95, "optB88-vdW": 0.9, "HSE06-D3(BJ)": 0.95}, {"member": "bare C54-TiSi₂(001)", "note": "C₂H₃O₂* + H₂O → AcOH + OH*. In r²SCAN+rVV10 its products lie 1.18 eV above that top, which can matter more to its rate. The face has rearranged under the bound molecule, in that 1 of its Ti–H bonds parted. The binding includes that, and no barrier to it was searched for. The layer is crowded, in that its weakest molecule gains 0.3 eV less than a lone one in r²SCAN+rVV10. Any one molecule's loss can relieve that, so a fast loss may only thin the layer.", "r²SCAN+rVV10": -0.17, "rev-vdW-DF2": -0.1, "optB88-vdW": -0.15}, {"member": "bare Co(0001)", "note": "C₂H₃O₂* + H₂O → AcOH + OH*. Its top is no saddle, but a structure on the way that stands in for one, so it's rough. An estimate of a top's vibrations is raised by 0.13 eV at 500 K, which is the median excess of the calculated ones in like losses. In r²SCAN+rVV10 its products lie 0.46 eV above that top, which can matter more to its rate. Its cell is the wider one.", "r²SCAN+rVV10": -0.02, "rev-vdW-DF2": -0.02, "optB88-vdW": -0.04}, {"member": "bare Cu(111)", "note": "C₂H₃O₂* + H₂O → AcOH + OH*. In r²SCAN+rVV10 its products lie 0.73 eV above that top, which can matter more to its rate. Its cell is the wider one. The face has rearranged under the bound molecule, in that 2 of its Cu–O bonds parted. The binding includes that, and no barrier to it was searched for. ", "r²SCAN+rVV10": -0.05, "rev-vdW-DF2": 0.15, "optB88-vdW": 0.13}, {"member": "bare Pt(111)", "note": "C₂H₃O₂* + H₂O → AcOH + OH*. A stretch of its way has no located saddle, and a higher one may lie there. In r²SCAN+rVV10 its products lie 0.80 eV above that top, which can matter more to its rate. Its cell is the wider one. The face has rearranged under the bound molecule, in that 1 of its Pt–O bonds parted. The binding includes that, and no barrier to it was searched for.", "r²SCAN+rVV10": 0.14, "rev-vdW-DF2": 0.21, "optB88-vdW": 0.14}, {"member": "bare Ru(0001)", "note": "C₂H₃O₂* + H₂O → AcOH + OH*. In r²SCAN+rVV10 its products lie 0.95 eV above that top, which can matter more to its rate. Its cell is the wider one. The face has rearranged under the bound molecule, in that 1 of its Ru–O bonds parted. The binding includes that, and no barrier to it was searched for. ", "r²SCAN+rVV10": 0.61, "rev-vdW-DF2": 0.79, "optB88-vdW": 0.77}, {"member": "bare TiN(100)", "note": "C₂H₃O₂* + H₂O → AcOH + OH*. A stretch of its way has no located saddle, and a higher one may lie there. Its saddle is very loose, or another motion's. In r²SCAN+rVV10 its products lie 0.88 eV above that top, which can matter more to its rate. Its cell is the wider one. ", "r²SCAN+rVV10": 0.61, "rev-vdW-DF2": 0.69, "optB88-vdW": 0.64}, {"member": "bare W(110)", "note": "C₂H₃O₂* + H₂O → AcOH + OH*. Its saddle is DFT's version of a proposed path's top, and wasn't joined to the reactants and the product, so a higher one may lie on the way. Its cell is the wider one. The layer is crowded, in that its weakest molecule gains 1.5 eV less than a lone one in r²SCAN+rVV10. Any one molecule's loss can relieve that, so a fast loss may only thin the layer.", "r²SCAN+rVV10": 1.99, "rev-vdW-DF2": 2.13, "optB88-vdW": 2.13}, {"member": "hydroxylated monoclinic ZrO₂(-111), with 4.5 bridging OH per nm²", "note": "C₂H₃O₂* + H₂O → AcOH + OH*. A stretch of its way has no located saddle, and a higher one may lie there. Its saddle is very loose, or another motion's. In r²SCAN+rVV10 its products lie 0.99 eV above that top, which can matter more to its rate. The layer is crowded, in that its weakest molecule gains 0.8 eV less than a lone one in r²SCAN+rVV10. Any one molecule's loss can relieve that, so a fast loss may only thin the layer. ", "r²SCAN+rVV10": 0.17, "rev-vdW-DF2": 0.27, "optB88-vdW": 0.21, "ωB97M-V": 0.2}]}, {"quantity": "the fastest reaction's barrier from the bound molecule, in eV"}, {"quantity": "the fastest reaction's effective free-energy barrier G at 250 °C and 10 Pa, in eV, such that its rate for a site is (kT/h) exp(−G/kT)"}]}